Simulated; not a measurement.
{"formula": "Ba2BiIrO6", "space_group": "Fm-3m", "property": "orbital make-up of the electronic states", "method": {"name": "r²SCAN, with Löwdin's projections of the states", "program": "our DFT code", "known_error": "In our tests on 61 crystals, our DFT code and VASP agreed within 0.05 eV on a centre and 1 point on a share nine times in ten, but another choice of orbitals often changes a share by 10 to 60% of itself, and typically moves a centre by 0.1 eV, or by 0.3 for an early metal's d and 0.7 for a metal's p."}, "notes": ["Our DFT code projects the states on free atoms' orbitals, made orthogonal by Löwdin's method, and our own script averages over energy, so counts and shares are approximate.", "A shell's centre is the mean energy of the middle 80% of its filled states, over all its element's atoms, and its marks are the means around their 10% and 90% points. Its count includes its share of the bonds, so a formally empty shell has one too.", "What a shell has below the lowest energy that is counted, as in the 2s bands of N, O and F, is left out, so its count can be short.", "Energies are from the Fermi level, and states are counted down to −12 eV, or −17 for Ba 5p and Bi 6s. A shell may have gaps between its marks, so its centre is a mean and needn't be a level. Weight in a distant band can pull a mark far out, and the centre too.", "Densities of states are of both spins, and are converged to about 5%, except beside narrow peaks and in dips. Those at the Fermi level are averaged over about 0.1 eV, so beside a steep edge they take in its tail.", "The rest of the states lies in shells that aren't named, such as most elements' outer s, or in no orbital, as between the atoms. Most metals' empty p shells aren't projected on, so their neighbours' counts and shares take in part of that weight.", "The empty d shell of Ba is projected on for the shares, and not for the counts.", "The d shell of Ba is wide enough to take in part of the neighbours' states, so its weight at the Fermi level can be too high.", "These states are calculated without spin–orbit coupling, which would split Ba 5p, Bi 6p and Ir 5d.", "The remaining notes are on the crystal's structure and ground state.", "Without a U, r²SCAN can turn an insulating oxide or halide with moments into a metal.", "The magnetic orders were compared without spin–orbit coupling, which is strong on Ir, and can change which is lowest.", "r²SCAN can give a metal moments that are too large, or that the real one lacks, and can choose the wrong order."], "caution": "The crystal's structure or ground state is in some doubt; see the notes after the results.", "values": {"filled_shells": {"Ba 5p": {"electrons_per_atom": 5.9, "centre_eV": -12.58, "lower_mark_eV": -12.8, "upper_mark_eV": -12.1}, "Bi 6s": {"electrons_per_atom": 1.7, "centre_eV": -8.74, "lower_mark_eV": -11.2, "upper_mark_eV": -1.5}, "Bi 6p": {"electrons_per_atom": 1.2, "centre_eV": -5.65, "lower_mark_eV": -7.3, "upper_mark_eV": -2.5}, "Ir 5d": {"electrons_per_atom": 6.3, "centre_eV": -4.5, "lower_mark_eV": -7.0, "upper_mark_eV": -0.5}, "O 2p": {"electrons_per_atom": 5.1, "centre_eV": -3.65, "lower_mark_eV": -6.6, "upper_mark_eV": -1.7}}, "states_at_the_fermi_level_per_eV_per_atom": 0.41, "mean_states_per_eV_per_atom_in_ranges_from_the_fermi_level": {"−1.5 to 0 eV": 0.32, "−0.3 to 0 eV": 0.31, "0 to 0.3 eV": 0.51, "0 to 1.5 eV": 0.13}, "shares_at_the_fermi_level_percent": {"Ir 5d": 55, "O 2p": 36, "Ba 5d": 4, "Bi 6p": 1, "the rest": 3}, "states_at_the_fermi_level_per_eV_per_atom_of_its_element": {"Ba 5d": 0.088, "Bi 6s": 0.003, "Bi 6p": 0.059, "Ir 5d": 2.28, "O 2p": 0.25}}, "structure": {"cell": {"a": 8.498}, "sites": [["Ba", "8c", 0.25, 0.25, 0.25], ["Bi", "4a", 0, 0, 0], ["Ir", "4b", 0.5, 0.5, 0.5], ["O", "24e", 0.2683, 0, 0]], "relaxed_in": "r²SCAN", "starting_structure": "a calculated one from the Materials Project"}, "ground_state": {"method": "r²SCAN", "program": "our DFT code", "energy_above_hull_meV_per_atom": 26, "magnetic_order": "ferromagnetic"}, "notes_on_the_results": {"notes": ["Within 1.5 eV of the Fermi level the density of states, per eV and atom and averaged over about 0.1 eV, is highest (0.65) at −0.90 eV. It stays above half of that from −1.28 to −0.68 eV. Within 1.5 eV of the Fermi level it is lowest (0.000) at +1.20 eV.", "The remaining notes are on the crystal's structure and ground state.", "Another structure of this formula, one from the Materials Project in space group P-1, lies 5 meV per atom below the crystal.", "The Ir ions lie on a symmetry axis and, by a rough count from the net moment, may have their d level partly filled. Uniform strains that split it led to no clearly lower state, but no run started from a Jahn–Teller distortion that alternates from ion to ion. So r²SCAN could have missed a gap that needs such a distortion, or an order of the orbitals or charges.", "Spin–orbit coupling takes the ground state's density of states at the Fermi level from 0.41 to 0.18 per eV per atom."]}, "run_times": {"this_property": ["Our DFT code, r²SCAN single point with density of states, 2 runs (10 atoms, 7×7×7 k-mesh, 14×14×14 k-mesh for the density of states, spin-polarised): 13 to 17 s each on 16 vCPUs (AMD EPYC).", "Of these, the runs added for the analysis of the shells (methods run: r²SCAN) used 3.5 vCPU-minutes.", "Of these, the runs added for the analysis of the Fermi level (methods run: r²SCAN) used 4.5 vCPU-minutes.", "A calculation may also rest on runs that weren't added for it."]}}